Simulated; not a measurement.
{"formula": "BaRhAl6", "space_group": "P4/mmm", "property": "optical response and colour of a metal", "method": {"name": "r²SCAN", "program": "dft", "known_error": "In our tests on 21 metals, its reflectance near 633 nm missed the measured one by 4 percentage points in the median, but by 19 to 28 in copper, TiN and AuAl₂, and in an earlier test by 38 in VN."}, "notes": ["The spectrum is that of independent particles, without local fields or spin–orbit coupling. The free electrons' damping isn't calculated, but taken as 0.1 eV. The transitions between bands are smeared by 0.1 eV, and their lifetimes, which would smooth peaks and dips, are left out.", "A reflectance is a flat surface's at normal incidence, and the colour is that of its mirror reflection in daylight. They and ε are means over polarisations. The film is free-standing and has that mean ε, and the sunlight is AM1.5G. The sphere is far smaller than the wavelength, and a value for a range is a mean over photon energy. The dip is the lowest clear local minimum from 390 to 750 nm, and its place is only rough.", "The lowest plasmon is taken as the first energy at which ε₁ rises through zero with an ε₂ under 2, or under 5 if that zero is sharp. The strongest peak of energy loss can lie far higher. Over 8 eV ε₁ often grazes zero, so the plasmon can be many eV wide, and another zero could have counted. Its energy hasn't been tested against measurement."], "structure": {"cell": {"a": 4.369, "c": 8.578}, "sites": [["Ba", "1a", 0, 0, 0], ["Rh", "1b", 0, 0, 0.5], ["Al", "2h", 0.5, 0.5, 0.1554], ["Al", "4i", 0, 0.5, 0.3431]], "relaxed_in": "r²SCAN", "starting_structure": "a guess, made by putting other elements into a known structure and scaling its cell"}, "values": {"unscreened_plasma_energy_of_free_electrons_eV": 4.86, "least_unscreened_plasma_energy_over_polarisations_eV": 3.37, "polarisation_of_plasmon_and_onset": "across c", "lowest_plasmon_eV": 12.84, "interband_onset_eV": null, "reflectance_percent": {"450 nm": 51, "550 nm": 48, "633 nm": 51, "650 nm": 53}, "permittivity_at_633_nm": {"ε1": -1.9, "ε2": 15}, "dip_in_reflectance": {"wavelength_nm": 530, "reflectance_percent": 47}, "interband_ε2": {"0.5 eV": 51, "0.75 eV": 41, "1 eV": 40, "1.25 eV": 24, "1.5 eV": 18, "2 eV": 16, "3 eV": 14, "5 eV": 6.4}, "plasmonic_quality_−ε1/ε2_at_633_nm": 0.12, "colour_CIELAB": {"L*": 76, "a*": 4, "b*": -1, "C*": 4}, "sunlight_absorbed_by_an_opaque_piece_percent": 39, "daylight_through_a_10_nm_film_percent": 30, "width_of_hyperbolic_range_eV": 0.0, "absorption_of_a_small_sphere_in_water_um2_per_um3": {"400 to 700 nm": 17, "700 to 1350 nm": 5.9}, "mean_interband_ε2_from_800_to_2500_nm": 34}, "ground_state": {"method": "r²SCAN", "program": "dft", "energy_above_hull_meV_per_atom": 82, "magnetic_order": "none"}, "notes_on_the_results": {"notes": ["The free electrons' plasma energy is 4.86 eV (5.4 across c and 3.4 along c). The plasmon is given for light polarised across c, where the crystal conducts best. With the transitions between bands, the lowest plasmon lies at 12.84 eV, where that polarisation's ε₁ rises through zero and ε₂, with the free electrons' part, is 0.55.", "For light polarised across c, the ε₂ of the transitions between bands is already over 1 at 0.3 eV, the lowest energy that is looked at, so no onset is given. A clear window, in which it stays under 1 just above the plasmon, is looked for only where the plasmon lies under 5 eV.", "At 633 nm, depending on the polarisation, it reflects 54% across c and 45% along c, a contrast of 9 points.", "The absorption of a small sphere of it in water has no strong, clear peak between 0.5 and 5 eV, but rises to 83 μm² per μm³ by 5 eV. The sphere's plasmon needs ε₁ near −3.5 and a small ε₂.", "From 2.04 eV to 3.21 eV, ε₁ is negative for one polarisation and positive for another. But to count as hyperbolic it has to be larger in size than ε₂ in both, and no such range is 0.05 eV wide. Within that stretch it comes nearest at 2.22 eV, where ε is −3.4 + 15i across c and 2.3 + 9.8i along c."]}, "run_times": {"this_property": ["r²SCAN single point with independent-particle optics (8 atoms, 384 k-points, 192-point k-mesh for the optics, 82 bands, k·p interpolation between the k-points): 29 s on 4 vCPUs (AMD EPYC)."]}}